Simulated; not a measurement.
{"formula": "K2PuSe3", "space_group": "C2/m", "property": "relaxed structure and formation energy", "method": {"name": "r²SCAN+rVV10", "program": "dft", "known_error": "On compounds of Pa to Cm in our tests, with or without rVV10, it missed over 50 measured formation enthalpies by 0.07 to 0.08 eV per atom and 147 volumes by 2.2% on average."}, "notes": ["A learned potential took the relaxation's first steps, and DFT finished it. No distortion of lower symmetry was looked for, except any that an order of spins or orbitals brings, so the crystal may be unstable against one.", "The values with spin–orbit coupling rest on a further run, with no atom moved and the spins started along c. All the others leave it out. With Pa to Cm we haven't tested the coupling's effect on the formation energy against measurement, and it can differ much between functionals and between programs.", "The hull is built from a list of measured and predicted phases of these elements, in the same method. Most of those were relaxed by a learned potential and then loosely by DFT, which in a few left the potential's cell as it was.", "In our tests the cohesive energies of Th to Cm missed by up to 1 eV per atom.", "The density takes Pu's mass number as 244.", "A label such as K1 counts that element's sites, in the structure's order.", "The formation energy is relative to bcc K, distorted δ-Pu (not its usual form, antiferromagnetic in r²SCAN+rVV10, unlike the real metal) and trigonal Se.", "Our list of phases has no other structure of this formula, so none was compared.", "A partly filled 5f shell has several states in r²SCAN, and a calculation can end in one that is up to 0.1 eV per atom above the lowest, with another gap and another ranking of the magnetic orders.", "The moments on plutonium are the spins alone, without the orbital moment, which opposes the spin and is usually as large or larger. The real moments on plutonium, and their order, may be quite different, or they may vanish. With five 5f electrons plutonium's real moment is about 1 μB at most, and with six it is zero, so a larger spin here doesn't mean a larger real moment.", "Plutonium has no stable isotope, so this crystal is radioactive.", "With spin–orbit coupling a gap in r²SCAN+rVV10 is usually too narrow, so it needn't be nearer the real one than the gap without.", "r²SCAN+rVV10 can choose the wrong magnetic order, or give one to a crystal that really has none."], "caution": "Some of these results are doubtful; see the notes after them.", "values": {"formation_energy_eV_per_atom": -1.61, "energy_above_hull_meV_per_atom": 0, "cohesive_energy_eV_per_atom": 3.89, "band_gap_eV": 0.55, "gap_is_direct": false, "least_direct_gap_eV": 0.59, "density_g_per_cm3": 5.08, "volume_Å3_per_atom": 30.49, "magnetic_order": "antiferromagnetic", "kind_of_order_is_decided_in_this_method": false, "net_moment_μB_per_formula_unit": 0.0, "formation_energy_with_spin_orbit_eV_per_atom": -1.622, "band_gap_with_spin_orbit_eV": 0.42, "dimensions_of_bonding": 3, "is_polar": false, "nearest_neighbours_Å": {"Pu–Se": 2.84, "K–Se": 3.14}, "neighbours": {"K1": "6 Se (2 at 3.14 and 4 at 3.43 Å) [KSe₆ octahedron, angles 78 to 102°]", "K2": "6 Se (2 at 3.18 and 4 at 3.21 Å) [KSe₆ octahedron, angles 82 to 98°]", "K3": "6 Se (2 at 3.19, 2 at 3.33 and 2 at 3.45 Å) [KSe₆ octahedron, angles 76 to 106°]", "Pu": "6 Se (2 at 2.84 and 4 at 2.85 Å) [PuSe₆ octahedron, angles 79 to 95°]", "Se1": "2 Pu at 2.85 Å (101° apart) and 4 K (1 at 3.14, 1 at 3.18 and 2 at 3.33 Å)", "Se2": "2 Pu at 2.84 and 2.85 Å (99° apart) and 4 K at 3.19 to 3.45 Å"}, "lowest_mixture_of_other_formulas": [{"formula": "KPuSe2", "space_group": "R-3m", "share_of_atoms": 0.667, "formation_energy_eV_per_atom": -1.837, "structure_is_from": "Alexandria"}, {"formula": "K2Se2", "space_group": "P-62m", "share_of_atoms": 0.333, "formation_energy_eV_per_atom": -1.11, "structure_is_from": "the Materials Project"}], "energy_above_that_mixture_meV_per_atom": -15}, "structure": {"cell": {"a": 7.476, "b": 13.087, "c": 7.907, "beta": 108.95}, "sites": [["K", "2a", 0, 0, 0], ["K", "2d", 0, 0.5, 0.5], ["K", "4g", 0, 0.3462, 0], ["Pu", "4h", 0, 0.1678, 0.5], ["Se", "4i", 0.2, 0, 0.7067], ["Se", "8j", 0.2429, 0.1861, 0.2884]], "relaxed_in": "r²SCAN+rVV10", "before_relaxation": {"source": "a calculated one from the Alexandria database", "space_group": "C2/m", "cell": {"a": 7.568, "b": 13.113, "c": 8.035, "beta": 108.68}, "sites": [["K", "2a", 0, 0, 0], ["K", "2d", 0, 0.5, 0.5], ["K", "4g", 0, 0.3443, 0], ["Pu", "4h", 0, 0.1674, 0.5], ["Se", "4i", 0.1973, 0, 0.7057], ["Se", "8j", 0.2422, 0.187, 0.2928]]}}, "notes_on_the_results": {"notes": ["Through its 6 Se, Pu shares edges with 3 Pu. That count leaves out K.", "The relaxed crystal is itself among the listed phases, one from Alexandria.", "The magnetic order is undecided, since the lowest states are too close to rank with confidence.", "Its gap is called direct or indirect in the zone of the magnetic cell, which is twice as large as the crystal's primitive cell and folds its bands. r²SCAN puts the filled 5f levels of plutonium too high and the empty ones too low, so the real gap may be much wider than r²SCAN's.", "Spin–orbit coupling changes the gap by at most a third, and on average narrows the direct gaps by under a third of the least one, so the bands are taken not to be inverted by it. Its band edges weren't searched for again with spin–orbit coupling, so its gap with that may be too wide.", "A run with spin–orbit coupling can settle in several states, so it was started both afresh and from the saved density of a run without the coupling. The start from the density gives the values with the coupling, since it ended 8 meV per Pu atom below the fresh start, which had a gap of 0.38 eV. These starts can't rule out a still lower state. Each run that read the density was on the DFT code, and its time includes a repeat of the run that saved it."]}, "run_times": {"relaxation_and_ground_state": ["The learned potential PET-OMat, first guess at the structure, which DFT may not use (12 atoms): 6 s on 4 vCPUs (Intel Xeon).", "r²SCAN+rVV10 single point (12 atoms, 3×3×3 k-mesh, spin-polarised): 4.9 min on 4 vCPUs (Intel Xeon).", "r²SCAN+rVV10 single point, 16 runs (spin-polarised): from 48 s (24 atoms, 30 k-points, light settings) to 16 min (24 atoms, 60 k-points) on 16 vCPUs, summing to 49 min.", "r²SCAN+rVV10 relaxation (12 atoms, 60 k-points, spin-polarised, 5 steps): 2.6 min on 16 vCPUs (AMD EPYC).", "r²SCAN+rVV10 single point with band energies, 3 runs (24 atoms, spin-polarised): from 3.9 min (24 k-points, bands at 8 k-points) to 19 min (60 k-points, bands at 76 k-points) on 16 vCPUs (AMD EPYC), summing to 41 min.", "r²SCAN+rVV10+SOC single point with band energies, 2 runs (24 atoms, 24 k-points, bands at 8 k-points): 8.1 to 15 min each on 16 vCPUs.", "Together these used 31 vCPU-hours."]}}